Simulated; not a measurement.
{"formula": "W2O3(PO4)2", "space_group": "Pnma", "property": "point defect", "of": {"defect": "Cl on O's site", "site": ["O", "4c", 0.4881, 0.25, 0.1097]}, "method": {"name": "r²SCAN supercell at one k-point, searched from several starting structures in PBEsol, relaxed in VASP, given its energies by single points in our DFT code, corrected for its size, and set against HSE06's band edges", "program": "VASP 6.6.1 for the supercells' structures, with our DFT code for their energies, our DFT code for the band edges and the permittivity, and pydefect 0.10.1 for the correction", "known_error": "Twenty donors' levels were 0.15 eV from measured ones on average, but the seven deeper than 0.1 eV were 0.4 off and the worst 1.4; formation energies were 0.5 eV off for Schottky and Frenkel pairs, nearly all in halides, and a like calculation of neutral oxygen vacancies was 0.8 eV off. All those tests but the oxygen vacancies' had VASP's energies for the supercells, and not our DFT code's. The cells weren't relaxed again in our DFT code, which would usually change the energies only slightly. A capture's relaxation and emission peak are more sensitive to that."}, "notes": ["Only the nearest neighbours are listed, so longer bonds may be left out. In such a compound of W, HSE06's gap may be too wide as well as too narrow, and the levels' depths err with it. The edges' error also passes into the formation energies of charged states, and of those with a shallow or localised carrier.", "The remaining notes are on the crystal's structure and ground state.", "The gap in r²SCAN is typically 20 to 30% too narrow, by our tests."], "caution": "Some of these results are doubtful; see the notes after them.", "structure": {"cell": {"a": 15.841, "b": 6.256, "c": 8.019}, "sites": [["W", "4c", 0.0606, 0.25, 0.2356], ["W", "4c", 0.1975, 0.25, 0.597], ["P", "4c", 0.2449, 0.25, 0.003], ["P", "4c", 0.4153, 0.25, 0.5915], ["O", "4c", 0.1043, 0.25, 0.6985], ["O", "4c", 0.1525, 0.25, 0.0399], ["O", "4c", 0.157, 0.25, 0.376], ["O", "4c", 0.2617, 0.25, 0.8148], ["O", "4c", 0.3278, 0.25, 0.5176], ["O", "4c", 0.4813, 0.25, 0.453], ["O", "4c", 0.4881, 0.25, 0.1097], ["O", "8d", 0.0683, 0.5556, 0.206], ["O", "8d", 0.2095, 0.556, 0.5818]], "relaxed_in": "r²SCAN", "starting_structure": "a calculated one from the Materials Project"}, "values": {"host_band_gap_eV": 3.96, "stable_charges": [1, 0], "further_charges_may_be_stable": true, "transition_levels": [{"charges": "+1/0", "above_valence_band_eV": 3.15, "below_conduction_band_eV": 0.81, "kind": "electron localised at the defect"}], "formation_energy_with_fermi_level_at_valence_band_top_eV": {"+1": -2.93, "0": 0.21}, "formation_energy_with_fermi_level_in_mid_gap_eV": -0.95, "growth_for_these_energies": {"favours_the_defect": "most", "chemical_potentials_from_elements_at_0_K_eV": {"Cl": -1.2, "O": -2.37}, "in_equilibrium_with": ["Cl₂ gas at 1000 K and 1 bar", "solid WPO₅ from the Materials Project"]}, "unpaired_electrons": {"+1": 0, "0": 1}, "capture_of_a_carrier": {"charge_before": 0, "captures": "hole", "zero_phonon_line_eV": 3.15, "relaxation_energy_eV": 0.65, "mean_phonon_energy_meV": 105, "huang_rhys_factor": 6.2, "classical_barrier_to_nonradiative_capture_eV": 2.41, "emission_peak_if_radiative_eV": 2.5, "emission_width_at_300_K_eV": 0.62}}, "ground_state": {"method": "r²SCAN", "program": "our DFT code", "energy_above_hull_meV_per_atom": 0, "magnetic_order": "none"}, "notes_on_the_results": {"notes": ["Charges from +1 to −1 were calculated, in a supercell of 120 atoms whose images lie 10.2 Å apart. There, at one mean-value k-point, away from Γ, VASP relaxed eleven defect structures with PBEsol, and then, with r²SCAN, the best at each charge that the defect held. A relaxation stops, often at its first step in the second functional, once it is predicted to gain under 4 meV more in the first or 8 meV in the second, and that gain is counted. One that runs out of steps may have up to 50 meV left. The size correction (after Kumagai and Oba) uses a static permittivity of 11.0 to 12.2 by axis. Of three sites it is on the one that is lowest at a charge of +1, by 1.07 and 1.75 eV in PBEsol. Its other charges were started only there, and on another site its levels may differ. Of the nine sites that O has, only three were calculated.", "Aligned by the mean electrostatic potential, HSE06's valence-band top lies 0.78 eV below r²SCAN's, and its conduction-band bottom 0.39 eV above r²SCAN's, whose gap is 2.79 eV with the supercell's settings. These values leave out spin–orbit coupling, which hardly changes the ground state's gap. Unless it is said below, a deep level stays put while those edges move, so its depth changes by that edge's shift.", "The formation energies and levels are from single points in our DFT code with r²SCAN, at the same k-point, on the structures that VASP relaxed: the perfect cell's and the defect's at charges of +1 and 0, and also as the trapped electron distorts it. The elements' energies are our DFT code's too, as the chemical potentials are. The structures, the spins, the orbitals that decide which states count and the relaxation that follows a capture are VASP's. So are r²SCAN's own gap and band edges above, and the energy by which the perfect crystal traps a carrier, which therefore compares only roughly with the energies here.", "At the level (+1/0) the electron is localised on and around one W (one with 1 Cl and 5 O neighbours). Its energy is taken from the orbital that it fills, in the distorted cell with that orbital empty, since r²SCAN would spread it out, and moves with the conduction-band bottom from r²SCAN to HSE06. It isn't known whether the defect can turn negative, since no starting structure put a second electron into the first one's distortion.", "At a charge of +1, it has 1 W at 2.26 Å, where O had 1 W at 1.69 Å, and lies 0.4 Å off the site. At a charge of 0 the defect has the localised electron. 38% of its orbital is on one W, with 37% on another W nearby. The first W's 5 bonds to O, of 1.83 to 1.97 Å, lengthen by between 0.01 and 0.04 Å, and its bond to Cl, of 2.26 Å, shortens by 0.03 Å. Farther out, two O at 4.09 Å move most, by 0.09 Å outwards.", "At a charge of 0 the defect can capture a hole from the valence-band top, which frees 3.15 eV. The atoms then move, by 1.5 amu^½ Å in mass-weighted distance, and give 0.65 eV to phonons, so the emission peaks at 2.50 eV. Of that relaxation, 0.26 eV is the correction for the cell's size, mostly for the ions' polarisation beyond it. The motion and its forces are only those within the cell. By the forces that set off that motion, the phonons' mean energy is 105 meV, and so the Huang–Rhys factor is 6.2. That makes the band 0.61 eV wide at half its height in the cold, and 0.62 eV at 300 K. The two states' parabolas cross 2.4 eV up, which is the classical barrier to capture without light. Any error in HSE06's gap passes into these energies. Stiff modes rule the phonons' mean energy, so the Huang–Rhys factor is a lower bound. The hole is taken from its band's edge, though by this method it first traps itself in this crystal, by 0.81 eV, which would lower the zero-phonon line by as much. In our tests in GaN, this method's emission peaks were 0.15 to 0.9 eV too low.", "At a charge of −1 the extra electrons spread widely from each of the search's usual starting structures that settled in PBEsol, whose conduction band lies too low. A DX centre isn't ruled out.", "By this method an electron also traps itself in the perfect crystal, by 0.49 eV, so no more than the rest of its depth binds it to the defect.", "Cl₂ and O₂ are taken as no richer than at 1000 K and 1 bar, and all else is at 0 K. With the Fermi level less than 2.93 eV above the valence-band top its energy is below zero, so it would form until it had pushed the Fermi level back. The supercell's shape and volume were held, and the strain around this Cl reaches its images, so the formation energies may be too high or too low."]}, "run_times": {"this_property": ["Our DFT code, r²SCAN single point, 5 runs: from 30 s (60 atoms, 12 k-points) to 4.0 min (120 atoms, 1 k-point, spin-polarised) on 4 vCPUs, summing to 9.4 min.", "Our DFT code, HSE06 single point with band energies (60 atoms, 8 k-points, bands at 2 k-points): 3.2 min on 32 vCPUs (AMD EPYC).", "Our DFT code, r²SCAN single point with band energies (60 atoms, 30 k-points, bands at 4 k-points): 20 s on 16 vCPUs (AMD EPYC).", "Our DFT code, r²SCAN single point with band energies (60 atoms, 30 k-points, bands at 12 k-points): 3.5 min on 4 vCPUs (Intel Xeon).", "Our DFT code, r²SCAN DFPT Γ-point phonons, permittivity and Born charges with their ground state (60 atoms, 12 k-points, further k-points of its own for the field's response): 6.3 min on 16 vCPUs (AMD EPYC).", "pydefect, finite-size charge corrections, 14 runs: 3 to 7 s each on 4 vCPUs (AMD EPYC), summing to 51 s.", "Its runs, timed or not, include those on the perfect crystal, and any on an element, but not those behind its hull of competing phases."]}}